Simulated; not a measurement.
{"formula": "CdZnSe2", "space_group": "Pmn2_1", "property": "self-trapping of a carrier as a small polaron", "of": {"carrier": "electron"}, "method": {"name": "r²SCAN+rVV10 supercell at one k-point, searched from several distortions in PBEsol, with the carrier's self-interaction avoided by taking its energy from an orbital of the distorted, neutral cell and its forces from a run with a twentieth of it", "program": "VASP 6.6.1, with our DFT code for the permittivities", "known_error": "In 34 cases in oxides and halides, of which only three were free holes, it agreed with measurement on whether a carrier traps itself."}, "notes": ["A starting distortion around a single atom was calculated for Cd and Zn, and for no other element.", "The remaining notes are on the crystal's structure and ground state.", "The gap in r²SCAN+rVV10 is typically 20 to 30% too narrow, by our tests."], "structure": {"cell": {"a": 4.119, "b": 7.26, "c": 6.751}, "sites": [["Cd", "2a", 0, 0.0935, 0], ["Zn", "2a", 0, 0.4228, 0.4973], ["Se", "2a", 0, 0.1042, 0.6106], ["Se", "2a", 0, 0.4351, 0.1325]], "relaxed_in": "r²SCAN+rVV10", "starting_structure": "a calculated one from the Alexandria database"}, "values": {"trapping_energy_eV": 0.0}, "ground_state": {"method": "r²SCAN+rVV10", "program": "our DFT code", "energy_above_hull_meV_per_atom": 17, "magnetic_order": "none"}, "notes_on_the_results": {"notes": ["The supercell has 48 atoms, and its images lie 9.9 Å apart. In that cell, at one mean-value k-point, away from Γ, VASP relaxed three starting distortions with PBEsol, in which none bound the electron, and then the likeliest of them with r²SCAN+rVV10. In r²SCAN+rVV10, at that k-point, the undistorted cell's lowest empty orbital is 58% on Se, 25% on Cd and 17% on Zn, counting only what lies within spheres about the atoms, which would miss much of it if it is s-like.", "No self-trapped electron was found. From the likeliest starting structure it spread too far to count as localised in both functionals, even when the forces that it exerts on the atoms were artificially increased. So the trapping energy is given as 0. A large polaron, wider than the cell, isn't ruled out.", "The remaining notes are on the crystal's structure and ground state.", "Another structure of this formula, one built by analogy in space group I-42d, lies 13 meV per atom below the crystal."]}, "run_times": {"this_property": ["Our DFT code, r²SCAN single point, 2 runs (8 atoms): 6 s (54 k-points) and 13 s (180 k-points) on 4 vCPUs (AMD EPYC).", "Our DFT code, r²SCAN single point with band energies, 2 runs (8 atoms, 54 k-points): 7 s (bands at 4 k-points) and 13 s (bands at 78 k-points) on 4 vCPUs (AMD EPYC).", "Our DFT code, r²SCAN DFPT Γ-point phonons, permittivity and Born charges with their ground state (8 atoms, 128 k-points, further k-points of its own for the field's response): 2.5 min on 16 vCPUs (AMD EPYC)."]}}